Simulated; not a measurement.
{"formula": "SnO", "space_group": "P4/nmm", "property": "point defect", "of": {"defect": "Mg on Sn's site"}, "method": {"name": "HSE06 supercell at one k-point, with the atoms relaxed from where r²SCAN+rVV10 left them after a search in PBEsol, and corrected for its size, with r²SCAN+rVV10's changes of energy in a larger supercell of 100 atoms", "program": "VASP 6.6.1, with our DFT code for the band gap and the permittivities, and pydefect 0.10.1 for the correction", "known_error": "This sort of defect wasn't checked systematically, but donors' levels deeper than 0.1 eV were 0.3 eV from measured ones on average, and anion vacancies' 0.5 eV; those tests had no larger supercell, no relaxation in the hybrid and no host whose gap r²SCAN closes."}, "notes": ["Charges from +2 to −2 were calculated, in a supercell of 48 atoms whose images lie 9.7 Å apart. There, at one mean-value k-point, away from Γ, VASP relaxed eleven defect structures with PBEsol, and then, with r²SCAN+rVV10, the best at each charge that the defect held. A relaxation stops, often at its first step in the second functional, once it is predicted to gain under 4 meV more in the first or 8 meV in the second, and that gain is counted. One that runs out of steps may have up to 50 meV left. The size correction (after Kumagai and Oba) uses a static permittivity of 12 to 22 by axis, from our DFT code's perturbation theory with r²SCAN. That functional gives this crystal next to no gap, so the permittivity is a rough one, from a coarse k-mesh that avoids the points of high symmetry.", "An electron that might trap itself beside it wasn't sought. Places off the site weren't searched at a charge of 0, and so small an ion may lie lower at one. Only the nearest neighbours are listed, so longer bonds may be left out.", "The values leave out spin–orbit coupling."], "caution": "Some of these results are doubtful; see the notes after them.", "structure": {"origin_choice": 2, "cell": {"a": 3.794, "c": 4.767}, "sites": [["Sn", "2c", 0.25, 0.25, 0.2403], ["O", "2a", 0.75, 0.25, 0]], "relaxed_in": "r²SCAN+rVV10", "starting_structure": "a measured one from the Crystallography Open Database"}, "values": {"host_band_gap_eV": 0.31, "stable_charges": [0], "transition_levels": []}, "ground_state": {"method": "r²SCAN+rVV10", "program": "our DFT code", "energy_above_hull_meV_per_atom": 39, "magnetic_order": "none"}, "notes_on_the_results": {"notes": ["VASP then relaxed the perfect cell and one of the defect's structures in HSE06, on the same lattice but without dispersion forces. The perfect cell's atoms moved by up to 0.01 Å, which gained 0.02 eV, and the defect's structures were given the same moves beforehand. The valence-band top is the perfect cell's highest level, moved by r²SCAN's step from its k-point to the true top. The gap of 0.31 eV is HSE06's by our DFT code on r²SCAN's structure, plus the 0.04 eV by which relaxing widened it at the cell's k-point.", "With r²SCAN+rVV10, VASP also relaxed the states that are stable or nearly so in a larger supercell, of 100 atoms whose images lie 12.3 Å apart, and corrected them likewise. That changed their energies by +0.07 eV at 0. HSE06 wasn't run in that cell, and its energies at those charges are given the same changes.", "The defect is neutral at every Fermi level, with no level found in the gap. No positive state was found to be stable in the gap. No negative state was found to be stable in the gap.", "Counting from the valence-band top, the study from r²SCAN+rVV10's energies, in HSE06's gap of 0.27 eV on r²SCAN's structure, has no level in the gap.", "At a charge of 0, it has 4 O at 2.01 Å, where Sn had 4 O at 2.21 Å, and lies 0.6 Å off the site.", "The defect's own relaxation in HSE06 gained 0.00 eV at 0.", "In r²SCAN+rVV10 the crystal's bands meet or nearly do, so its step to the valence-band top is rough.", "The remaining notes are on the crystal's structure and ground state.", "Only estimates put some other structures of this formula higher, so one may still be lower. They rest partly on a stored DFT result in our DFT code's r²SCAN+rVV10, and partly on structures that a learned potential relaxed, and DFT didn't.", "The ground state's bands, in r²SCAN+rVV10, touch or overlap only slightly, and that functional can close a real gap."]}, "run_times": {"this_property": ["Our DFT code, r²SCAN single point, 2 runs (4 atoms): 3 s (150 k-points) and 3 s (588 k-points) on 4 vCPUs (AMD EPYC).", "Our DFT code, r²SCAN single point with band energies, 3 runs (4 atoms): from 3 s (320 k-points, bands at 12 k-points) to 4 s (320 k-points, bands at 175 k-points) on 4 vCPUs (AMD EPYC), summing to 10 s.", "Our DFT code, r²SCAN single point with band energies (4 atoms, 320 k-points, bands at 899 k-points): 4 s on 16 vCPUs (AMD EPYC).", "Our DFT code, HSE06 single point with band energies (4 atoms, 216 k-points, bands at 1 k-point): 10 s on 16 vCPUs (AMD EPYC).", "Our DFT code, r²SCAN DFPT permittivity and Born charges with their ground state (4 atoms, 108 k-points): 29 s on 4 vCPUs (AMD EPYC).", "Our DFT code, r²SCAN DFPT Γ-point phonons with their ground state (4 atoms, 108 k-points): 23 s on 4 vCPUs (AMD EPYC).", "pydefect, finite-size charge corrections, 10 runs: 2 s each on 4 vCPUs (AMD EPYC), summing to 20 s.", "Its runs, timed or not, include those on the perfect crystal, and the semilocal search for the defect's structures."]}}